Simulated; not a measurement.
{"formula": "Ti2RhSi2", "space_group": "P4/mbm", "property": "optical response and colour of a metal", "method": {"name": "r²SCAN", "program": "dft", "known_error": "In our tests on 21 metals, its reflectance near 633 nm missed the measured one by 4 percentage points in the median, but by 19 to 28 in copper, TiN and AuAl₂, and in an earlier test by 38 in VN."}, "notes": ["The spectrum is that of independent particles, without local fields or spin–orbit coupling. The free electrons' damping isn't calculated, but taken as 0.1 eV. The transitions between bands are smeared by 0.1 eV, and their lifetimes, which would smooth peaks and dips, are left out.", "A reflectance is a flat surface's at normal incidence, and the colour is that of its mirror reflection in daylight. They and ε are means over polarisations. The film is free-standing and has that mean ε, and the sunlight is AM1.5G. The sphere is far smaller than the wavelength, and a value for a range is a mean over photon energy.", "The lowest plasmon is taken as the first energy at which ε₁ rises through zero with an ε₂ under 2, or under 5 if that zero is sharp. The strongest peak of energy loss can lie far higher. Over 8 eV ε₁ often grazes zero, so the plasmon can be many eV wide, and another zero could have counted. Its energy hasn't been tested against measurement."], "structure": {"cell": {"a": 6.108, "c": 3.892}, "sites": [["Ti", "4g", 0.1637, 0.6637, 0], ["Rh", "2b", 0, 0, 0.5], ["Si", "4h", 0.3621, 0.8621, 0.5]], "relaxed_in": "r²SCAN", "starting_structure": "a calculated one from the Alexandria database"}, "values": {"unscreened_plasma_energy_of_free_electrons_eV": 2.0, "least_unscreened_plasma_energy_over_polarisations_eV": 1.32, "polarisation_of_plasmon_and_onset": "along c", "lowest_plasmon_eV": 19.75, "interband_onset_eV": null, "reflectance_percent": {"450 nm": 53, "550 nm": 52, "633 nm": 51, "650 nm": 51}, "permittivity_at_633_nm": {"ε1": 9.0, "ε2": 24}, "interband_ε2": {"0.5 eV": 17, "0.75 eV": 32, "1 eV": 28, "1.25 eV": 28, "1.5 eV": 24, "2 eV": 23, "3 eV": 15, "5 eV": 8.3}, "colour_CIELAB": {"L*": 77, "a*": -1, "b*": -1, "C*": 2}, "sunlight_absorbed_by_an_opaque_piece_percent": 47, "daylight_through_a_10_nm_film_percent": 18, "width_of_hyperbolic_range_eV": 0.0, "absorption_of_a_small_sphere_in_water_um2_per_um3": {"400 to 700 nm": 11, "700 to 1350 nm": 4.1}, "mean_interband_ε2_from_800_to_2500_nm": 27}, "ground_state": {"method": "r²SCAN", "program": "dft", "energy_above_hull_meV_per_atom": 1, "magnetic_order": "none"}, "notes_on_the_results": {"notes": ["The free electrons' plasma energy is 2.00 eV (1.3 across c and 2.9 along c). The plasmon is given for light polarised along c, where the crystal conducts best. That polarisation's ε₁ first rises through zero at 0.45 eV, but with an ε₂ of 30 that is too damped to count as a plasmon. The lowest zero that is sharp, or has little loss, is the plasmon at 19.75 eV.", "Up to 8 eV, the mean ε₂ of the transitions between bands has local peaks of 34 at 0.8 eV and 9.6 at 6.3 eV. For light polarised along c, the ε₂ of the transitions between bands is already over 1 at 0.3 eV, the lowest energy that is looked at, so no onset is given. A clear window, in which it stays under 1 just above the plasmon, is looked for only where the plasmon lies under 5 eV.", "At 633 nm, by axis, ε is 10 + 29i across c and 6.9 + 13i along c. Depending on the polarisation, it reflects 56% across c and 42% along c, a contrast of 14 points.", "The absorption of a small sphere of it in water has no strong, clear peak between 0.5 and 5 eV, but rises to 59 μm² per μm³ by 5 eV. The sphere's plasmon needs ε₁ near −3.5 and a small ε₂.", "From 2.52 eV to 4.39 eV, ε₁ is negative for one polarisation and positive for another, and that is the widest of several such stretches. But to count as hyperbolic it has to be larger in size than ε₂ in both, and no such range is 0.05 eV wide. Within that stretch it comes nearest at 2.72 eV, where ε is −4.9 + 22i across c and 6.4 + 13i along c."]}, "run_times": {"this_property": ["r²SCAN single point with independent-particle optics (10 atoms, 400 k-points, 200-point k-mesh for the optics, 125 bands, k·p interpolation between the k-points): 51 s on 4 vCPUs (AMD EPYC)."]}}